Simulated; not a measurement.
{"formula": "ScZrAsP", "space_group": "P4/mmm", "property": "orbital make-up of the electronic states", "method": {"name": "r²SCAN, with Löwdin's projections of the states", "program": "our DFT code", "known_error": "In our tests on 61 crystals, our DFT code and VASP agreed within 0.05 eV on a centre and 1 point on a share nine times in ten, but another choice of orbitals often changes a share by 10 to 60% of itself, and typically moves a centre by 0.1 eV, or by 0.3 for an early metal's d and 0.7 for a metal's p."}, "notes": ["Our DFT code projects the states on free atoms' orbitals, made orthogonal by Löwdin's method, and our own script averages over energy, so counts and shares are approximate.", "A shell's centre is the mean energy of the middle 80% of its filled states, over all its element's atoms, and its marks are the means around their 10% and 90% points. Its count includes its share of the bonds, so a formally empty shell has one too.", "Energies are from the Fermi level, and states are counted down to −17 eV. A shell may have gaps between its marks, so its centre is a mean and needn't be a level. Weight in a distant band can pull a mark far out, and the centre too.", "Densities of states are of both spins, and are converged to about 5%, except beside narrow peaks and in dips. Those at the Fermi level are averaged over about 0.1 eV, so beside a steep edge they take in its tail.", "The rest of the states lies in shells that aren't named, such as most elements' outer s, or in no orbital, as between the atoms. Most metals' empty p shells aren't projected on, so their neighbours' counts and shares take in part of that weight.", "The d shell of Sc is wide enough to take in part of the neighbours' states, so its weight in the filled states and at the Fermi level can be too high."], "values": {"filled_shells": {"Sc 3d": {"electrons_per_atom": 1.9, "centre_eV": -3.19, "lower_mark_eV": null, "upper_mark_eV": -1.0}, "Zr 4d": {"electrons_per_atom": 3.0, "centre_eV": null, "lower_mark_eV": null, "upper_mark_eV": -0.7}, "As 4s": {"electrons_per_atom": 1.5, "centre_eV": -11.62, "lower_mark_eV": -12.3, "upper_mark_eV": -10.4}, "As 4p": {"electrons_per_atom": 4.0, "centre_eV": -3.54, "lower_mark_eV": -5.2, "upper_mark_eV": -2.1}, "P 3p": {"electrons_per_atom": 3.9, "centre_eV": -3.82, "lower_mark_eV": -5.3, "upper_mark_eV": -2.3}}, "states_at_the_fermi_level_per_eV_per_atom": 0.34, "mean_states_per_eV_per_atom_in_ranges_from_the_fermi_level": {"−1.5 to 0 eV": 0.18, "−0.3 to 0 eV": 0.29, "0 to 0.3 eV": 0.41, "0 to 1.5 eV": 0.64}, "shares_at_the_fermi_level_percent": {"Zr 4d": 49, "Sc 3d": 31, "P 3p": 8, "As 4p": 6, "the rest": 6}, "states_at_the_fermi_level_per_eV_per_atom_of_its_element": {"Sc 3d": 0.42, "Zr 4d": 0.67, "As 4s": 0.004, "As 4p": 0.086, "P 3p": 0.11}}, "structure": {"cell": {"a": 3.794, "c": 5.396}, "sites": [["Sc", "1a", 0, 0, 0], ["Zr", "1d", 0.5, 0.5, 0.5], ["As", "1c", 0.5, 0.5, 0], ["P", "1b", 0, 0, 0.5]], "relaxed_in": "r²SCAN", "starting_structure": "a calculated one from the Alexandria database"}, "ground_state": {"method": "r²SCAN", "program": "our DFT code", "energy_above_hull_meV_per_atom": 39, "magnetic_order": "none"}, "notes_on_the_results": {"notes": ["Part of Zr 4d lies far down, among the s bands, which pull its lower mark down to −8.4 eV, and can pull its centre too, which comes out at −3.50 eV, so neither is given as a value.", "Part of Sc 3d lies far down, among the s bands, which pull its lower mark down to −8.2 eV, so that isn't given as a value.", "Within 1.5 eV of the Fermi level the density of states, per eV and atom and averaged over about 0.1 eV, is highest (0.95) at +1.35 eV. Within 1.5 eV of the Fermi level it is lowest (0.11) at −1.35 eV."]}, "run_times": {"this_property": ["Our DFT code, r²SCAN single point with density of states (4 atoms, 567 k-points, 3,468-point k-mesh for the density of states): 16 s on 4 vCPUs (AMD EPYC)."]}}